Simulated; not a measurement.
{"material": "amorphous Nb₃₉Hf₃₃Zr₂₈ oxide", "nominal_atomic_percent": {"Hf": 10.33, "Nb": 12.21, "O": 68.7, "Zr": 8.76}, "how_its_cells_were_made": "The learned potential PET-MAD-S 1.6 cooled 6 melts of about 98 atoms (starting temperature 4000 to 4400 K) at 88 to 97 K/ps, with its pressure corrected to DFT's, to 45% of their starting temperature, and then to 300 K in a few ps. VASP, in r²SCAN+rVV10 without spin, then relaxed each glass's atoms and volume at 0 K. Springs kept the hot anions from pairing. So fast a quench leaves more disorder than a real glass has, and the composition may really crystallise or unmix.", "cell": "Number 3 of 6. One cell's values scatter about the glass's.", "atoms_in_the_cell": {"Hf": 11, "Nb": 12, "O": 68, "Zr": 8}, "structure": {"method": "A learned potential's quench, last relaxed in r²SCAN+rVV10 by our DFT code.", "cubic_cell_side_angstrom": 10.735, "positions_angstrom": {"Hf": [[8.18, 4.67, 6.47], [10.43, 7.45, 5.02], [1.53, 10.39, 4.87], [3.41, 10.11, 1.67], [9.21, 8.67, 10.16], [7.14, 7.32, 7.9], [9.43, 2.64, 10.44], [3.37, 2.59, 0.01], [4.83, 6.6, 1.77], [7.92, 6.16, 0.89], [5.0, 4.61, 5.29]], "Nb": [[4.9, 10.04, 5.04], [9.04, 3.71, 3.33], [2.8, 1.85, 6.94], [8.52, 9.93, 2.43], [4.14, 9.35, 8.14], [6.28, 3.66, 10.35], [10.63, 5.45, 8.61], [6.37, 0.28, 10.29], [7.7, 10.09, 6.8], [0.61, 8.06, 1.75], [5.8, 1.81, 2.74], [3.76, 5.97, 9.0]], "O": [[9.62, 2.89, 1.73], [8.42, 5.36, 2.77], [1.83, 5.27, 8.43], [3.06, 4.48, 4.57], [0.32, 3.56, 3.49], [6.83, 7.36, 2.11], [6.98, 0.53, 8.36], [3.04, 1.03, 5.3], [0.42, 9.08, 6.09], [4.29, 4.21, 9.7], [2.76, 0.69, 0.19], [4.26, 0.49, 7.54], [8.13, 9.1, 8.42], [3.3, 9.3, 5.7], [4.99, 2.74, 4.02], [2.37, 2.26, 8.96], [5.91, 8.66, 4.47], [2.07, 2.99, 1.58], [8.87, 8.39, 3.61], [4.52, 0.15, 3.4], [7.48, 1.89, 10.73], [3.65, 5.1, 2.01], [7.67, 7.29, 9.97], [7.03, 0.15, 2.95], [3.84, 5.63, 6.68], [0.48, 6.68, 6.83], [10.66, 7.3, 9.26], [10.13, 1.86, 8.69], [7.4, 2.77, 3.02], [10.03, 4.09, 7.32], [6.61, 3.44, 6.0], [8.66, 5.99, 7.98], [5.1, 9.55, 9.7], [2.35, 9.93, 8.71], [3.69, 6.76, 10.6], [5.23, 1.91, 9.59], [1.16, 0.72, 7.11], [6.92, 3.58, 8.52], [9.66, 7.17, 0.89], [6.01, 5.38, 0.51], [8.09, 4.27, 0.04], [5.73, 8.96, 7.1], [5.46, 6.55, 8.59], [1.15, 6.3, 1.78], [1.93, 0.13, 2.86], [10.03, 9.49, 1.13], [10.58, 9.78, 9.08], [1.06, 6.07, 4.47], [9.07, 3.19, 5.2], [4.03, 8.34, 2.23], [3.01, 7.73, 8.05], [10.51, 4.36, 10.06], [5.24, 0.37, 1.06], [8.96, 5.98, 5.1], [4.25, 3.09, 6.87], [9.62, 0.51, 2.9], [6.62, 6.05, 6.14], [9.04, 0.49, 6.43], [0.78, 8.6, 3.59], [1.51, 3.22, 6.4], [8.1, 8.35, 6.07], [0.12, 1.32, 0.4], [1.88, 8.91, 0.78], [7.73, 9.95, 0.41], [6.29, 0.49, 5.84], [0.39, 1.24, 4.7], [5.17, 2.88, 1.2], [5.56, 5.85, 3.77]], "Zr": [[1.97, 5.23, 6.15], [5.93, 2.08, 7.44], [1.01, 8.5, 7.96], [1.06, 0.67, 9.45], [1.95, 4.78, 2.86], [10.41, 2.1, 6.52], [7.21, 7.06, 4.23], [0.6, 1.73, 2.47]]}}, "density": {"method": "The volume that VASP's r²SCAN+rVV10 gave after the learned potential's quench.", "known_error": "It was 4% from the measured density (root mean square) in 45 oxide glasses and dense films.", "g_per_cm3": 6.57}, "thermal_conductivity": {"method": "Calculated by the harmonic theory of Allen and Feldman, in r²SCAN+rVV10 without spin, by our plane-wave PAW DFT code. That relaxed the cell's atoms again at its volume, to 0.003 eV/Å, and found its force constants by perturbation theory, at 500 eV and Γ. They were interpolated to 4×4×4 wavevectors, with the long-ranged forces of the Born charges. A mode's diffusivity sums its couplings to the others by the heat flux, and we gave that sum's delta function a Gaussian's standard deviation of 1.1 meV, which is four spacings of the lower half of the modes. The modes have Bose–Einstein statistics, and the structure is frozen at every temperature. Anharmonicity, the long free paths of sound waves, any electrons' heat and a film's interfaces are left out.", "known_error": "It usually reads low, and it failed its check on films. For about 55 bulk oxide glasses at room temperature, it gave a median 0.8 of the measured value, and 0.65 to 1.1 for eight in ten. About a quarter of those were measured as diffusivities, which we multiplied by our own heat capacities. For 19 oxide and nitride films the median was 0.8 too, but that range was 0.5 to 1.6, and it predicted the changes between one laboratory's films no better than assuming none. In–Zn and In–Ga–Zn oxides read 0.45 to 0.75, and no oxide of Hf or Zr could be checked. Other temperatures are nearly unchecked, and the cold values can be much lower still, as Si₃N₄'s was at 100 K.", "at_300_k_w_per_m_k": 0.883, "along_x_y_and_z_at_300_k_w_per_m_k": [0.923, 0.93, 0.795], "by_temperature_w_per_m_k": {"100 K": 0.414, "150 K": 0.587, "200 K": 0.718, "250 K": 0.813, "300 K": 0.883, "400 K": 0.971, "500 K": 1.02, "600 K": 1.05}}, "dielectric_response": {"method": "Perturbation theory in r²SCAN+rVV10 by our DFT code, on a shifted 2×2×2 mesh, with the ions' part from the harmonic modes at Γ. One soft mode can dominate that part in a cell.", "known_error": "These weren't themselves checked against measurements. In 356 oxide cells both constants were a median 2% above those of a method in VASP, whose static constant erred by about 25% against measured oxides. That one was 1.6 to 1.8 times too high for five of nine films with much La or Zr, and only 0.4 to 0.6 of the four highest measured constants, those of Nb₂O₅, SrTa₂O₆, LaLuO₃ and a bismuth borate.", "electronic_dielectric_constant": 4.8, "static_dielectric_constant": 21.6, "mean_born_charges_e": {"Hf": 5.32, "Nb": 5.98, "O": -2.54, "Zr": 5.35}}, "run_times": ["r²SCAN+rVV10 relaxation, perturbation theory with a field and Allen–Feldman sums in our DFT code (99 atoms): 715 s on 16 vCPUs (AMD EPYC)."]}